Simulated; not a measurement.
{"material": "amorphous SiO₂/largely crystalline HfO₂ with an oxide layer of 50% B and 50% Ra", "family": "dipole layers between amorphous silica and largely crystalline hafnia", "design": {"dopant": "Ra", "codopant": "B", "share": 50}, "added_cations_1e14_per_cm2": {"B": 3.63, "Ra": 3.63}, "method": "Learned potentials made this structure. NEP89 quenched the two films, and PET-MAD relaxed them, and then, with every mass set to 25 u, melted the middle of the stack at 5000 K, held it at 3200 K for 4.5 ps, cooled it to 1400 K in 9 ps and then to 100 K, and relaxed it. r²SCAN at 500 eV (PAW, Γ point, dipole correction) then relaxed it for up to 12 steps, towards 0.12 eV/Å. Atoms tagged 0 stayed where the potentials put them, and those tagged 2 moved as one body. The undoped stacks' and crystalline oxides' values were calculated beforehand in the DFT code, with the same PAW files. A threshold shift is the vacuum step of a blank, which is the same stack with a layer of HfO₂, less this stack's.", "check_against_measurements": "This method missed its check: for six elements, differences between mean shifts were 0.32 V off, where 0.25 was allowed and predicting no change gives 0.44. That supports a large change's direction, and not its size. The other quantities are unchecked. No measured shift was compared for B. No measured shift was compared for Ra.", "limits": "There is no silicon channel, gate metal or fixed charge, and the layer was put at the interface by hand. The potentials have no explicit long-range electrostatics. PET-MAD's energies favour large dipoles more than r²SCAN's do, so it probably exaggerates differences between layers. The slab's free faces can set its gap. The melt's height is fixed by an assumed volume for each oxide, which the added thickness mostly repeats.", "note": "This is one small glass. Its step scatters from glass to glass by 0.6 to 1.2 V, depending on the layer, so only the mean of many is a prediction. A state's shares are as the DFT code divides it among the atoms, and another division would give other shares.", "zero_of_the_shifts": "The blank only adds HfO₂ to HfO₂, which should shift nothing, yet its vacuum step lies 0.26 ± 0.05 V from that of the stack with no layer, for an unknown cause. So the zero of these shifts is unsure by about that much, and those from the blank were mostly more negative than the measured ones.", "threshold_shift_of_all_cells_V": {"mean": -0.933, "standard_error": 0.08, "cells": 128, "mean_from_the_stack_with_no_layer": -0.669}, "r2SCAN": {"vacuum_step_hafnia_less_silica_eV": -0.824, "slab_gap_eV": 3.92, "highest_filled_state_shares": {"Si": 0.01, "O": 0.93, "Hf": 0.01, "Ra": 0.01, "B": 0.03}, "lowest_empty_state_shares": {"Si": 0.01, "O": 0.6, "Hf": 0.31, "Ra": 0.07, "B": 0.01}, "threshold_shift_V": -1.151, "largest_force_left_eV_per_angstrom": 0.078, "dopants": {"B": {"effective_coordination_number": 2.87, "oxygen_bond_angstrom": 1.365, "share_of_its_oxygens_on_Si": 0.42, "share_of_its_oxygens_on_Hf": 0.58}, "Ra": {"effective_coordination_number": 7.39, "oxygen_bond_angstrom": 2.871, "share_of_its_oxygens_on_Si": 0.21, "share_of_its_oxygens_on_Hf": 0.79}}, "Si_O_Si_bridges": 44, "oxygens_on_one_Si": 8, "O_O_bonds": 0}, "structure_from_the_learned_potentials": {"cell_angstrom": [10.5, 10.5, 30.0], "elements": "Si Si O O O Si O Si Si O O Si O O Si O O O O O O Si O O Si Si Si Si O O O Si O O O O Si O Si O O O O O Si O O O Si O O Si O Si O O Si O O O Si O Si O O O O O Si O Si O O O O Hf O Hf O Hf O O Hf O Hf Hf O O Hf O O O Hf O Hf O Hf O O O Hf O Hf O Hf Hf O Hf O O O O O O O O O O O O Hf O O O O Hf Hf O O Hf O O O Hf Hf Hf O Hf O O Hf O O O O O Ra O O Ra B O O B O B O Ra B O O Ra", "tags": "011011000100011110110110101111011001110111111100100100111010000011000100212111112222122221121212211111221112212111212121221212121222212221112211111111111111111111", "positions_angstrom": [[5.265, 9.789, 6.471], [7.521, 5.781, 9.502], [8.109, 1.856, 12.938], [4.364, 3.748, 6.876], [8.497, 5.158, 10.623], [1.949, 0.266, 14.282], [2.082, 4.79, 7.526], [4.171, 7.804, 8.484], [0.012, 1.104, 7.198], [4.339, 0.677, 12.261], [4.382, 6.175, 8.204], [0.307, 8.926, 6.206], [2.952, 1.602, 7.681], [7.114, 5.928, 15.184], [9.122, 9.246, 11.316], [5.928, 10.299, 14.224], [4.06, 4.7, 13.586], [5.263, 8.869, 7.849], [9.801, 2.939, 11.161], [9.119, 0.348, 11.08], [6.665, 4.502, 8.997], [3.821, 7.348, 11.415], [1.786, 2.937, 9.4], [0.81, 10.486, 6.31], [4.823, 0.872, 13.782], [8.231, 9.89, 6.443], [1.261, 8.271, 12.865], [6.716, 7.506, 11.851], [3.529, 5.742, 11.341], [1.777, 0.907, 12.782], [0.596, 0.721, 8.696], [7.182, 2.705, 13.956], [7.253, 4.27, 13.484], [3.448, 6.298, 5.835], [4.139, 8.991, 5.545], [7.427, 6.553, 12.943], [2.951, 1.376, 11.76], [7.362, 2.291, 10.434], [2.056, 1.378, 9.014], [2.493, 8.156, 11.846], [9.37, 8.346, 10.0], [3.507, 0.728, 14.74], [6.655, 6.869, 10.355], [5.567, 2.315, 13.834], [9.931, 4.444, 10.558], [3.086, 2.99, 11.784], [1.498, 8.148, 5.415], [10.365, 4.466, 9.003], [8.602, 1.855, 11.38], [6.758, 9.815, 5.785], [2.825, 8.132, 7.626], [6.162, 3.241, 9.895], [8.307, 6.558, 8.296], [2.994, 7.885, 6.018], [4.118, 8.066, 10.025], [2.73, 0.712, 10.3], [4.029, 4.298, 11.989], [8.932, 0.849, 6.835], [10.351, 8.828, 12.32], [9.318, 9.075, 5.517], [3.603, 5.219, 7.096], [0.397, 2.699, 7.088], [4.455, 2.186, 7.483], [5.073, 0.924, 6.646], [5.386, 3.87, 11.189], [0.356, 5.482, 11.408], [5.297, 2.321, 8.882], [10.45, 8.149, 7.625], [1.056, 3.74, 8.196], [5.154, 7.671, 12.32], [9.045, 8.014, 8.454], [8.076, 9.159, 7.876], [2.16, 5.682, 24.525], [5.81, 9.672, 20.795], [9.156, 5.682, 24.521], [8.931, 3.245, 19.273], [5.336, 8.756, 16.024], [1.831, 8.684, 19.285], [0.533, 10.051, 18.844], [5.776, 2.997, 19.408], [9.149, 2.873, 24.581], [2.155, 0.432, 24.531], [0.407, 1.724, 24.159], [0.411, 0.47, 22.575], [7.152, 7.445, 16.444], [9.163, 9.561, 23.061], [9.161, 0.433, 24.533], [0.406, 3.196, 22.773], [3.908, 6.972, 24.157], [5.617, 4.587, 20.87], [3.512, 7.005, 19.323], [5.658, 8.122, 24.584], [0.386, 5.481, 20.506], [5.654, 0.432, 24.517], [0.136, 6.561, 17.528], [7.416, 0.465, 22.575], [2.159, 4.31, 23.054], [9.155, 4.607, 20.879], [3.685, 6.421, 15.914], [2.235, 1.45, 20.278], [3.983, 7.776, 17.376], [9.044, 1.941, 20.864], [9.153, 4.307, 23.055], [7.394, 5.718, 22.575], [3.85, 5.326, 20.275], [4.033, 0.458, 20.334], [1.128, 6.693, 13.382], [5.651, 4.312, 23.058], [2.16, 2.874, 24.582], [10.39, 4.879, 18.62], [2.158, 8.124, 24.583], [0.573, 5.501, 15.882], [2.329, 9.521, 20.981], [4.604, 1.508, 18.693], [7.412, 8.442, 22.772], [2.179, 3.856, 15.86], [5.653, 5.68, 24.536], [1.789, 7.689, 17.39], [3.896, 0.463, 22.57], [4.196, 4.174, 18.724], [5.659, 9.553, 23.054], [5.651, 2.872, 24.582], [0.374, 7.227, 19.626], [3.909, 8.438, 22.764], [2.101, 4.548, 20.851], [3.903, 1.723, 24.151], [2.481, 5.415, 14.664], [3.905, 3.186, 22.756], [3.513, 9.523, 18.469], [7.407, 6.971, 24.159], [0.411, 8.442, 22.762], [0.412, 5.719, 22.57], [7.401, 3.192, 22.762], [0.29, 0.822, 20.403], [0.411, 6.976, 24.153], [2.16, 9.56, 23.056], [3.912, 5.715, 22.573], [7.44, 0.543, 20.569], [5.689, 1.758, 20.957], [7.538, 9.174, 15.488], [7.404, 1.726, 24.153], [9.163, 8.122, 24.585], [8.855, 7.396, 17.411], [9.05, 9.808, 20.868], [1.808, 9.132, 14.114], [5.842, 6.982, 17.845], [9.163, 0.865, 16.439], [7.259, 4.211, 18.597], [10.368, 3.199, 16.303], [2.248, 1.763, 17.514], [7.267, 5.57, 13.851], [7.636, 8.844, 11.875], [7.481, 2.533, 15.494], [6.217, 9.472, 15.244], [10.435, 2.059, 18.783], [0.768, 4.07, 16.023], [1.219, 4.4, 13.357], [7.261, 6.933, 20.222], [0.837, 5.451, 12.663], [0.983, 0.706, 15.425], [7.462, 1.701, 18.867], [5.406, 4.126, 16.247]]}, "structure_after_r2SCAN": {"cell_angstrom": [10.5, 10.5, 30.0], "elements": "Si Si O O O Si O Si Si O O Si O O Si O O O O O O Si O O Si Si Si Si O O O Si O O O O Si O Si O O O O O Si O O O Si O O Si O Si O O Si O O O Si O Si O O O O O Si O Si O O O O Hf O Hf O Hf O O Hf O Hf Hf O O Hf O O O Hf O Hf O Hf O O O Hf O Hf O Hf Hf O Hf O O O O O O O O O O O O Hf O O O O Hf Hf O O Hf O O O Hf Hf Hf O Hf O O Hf O O O O O Ra O O Ra B O O B O B O Ra B O O Ra", "tags": "011011000100011110110110101111011001110111111100100100111010000011000100212111112222122221121212211111221112212111212121221212121222212221112211111111111111111111", "positions_angstrom": [[5.265, 9.789, 6.471], [7.547, 5.761, 9.515], [8.068, 1.793, 12.915], [4.364, 3.748, 6.876], [8.535, 5.131, 10.624], [1.985, 0.103, 14.319], [2.082, 4.79, 7.526], [4.171, 7.804, 8.484], [0.012, 1.104, 7.198], [4.38, 0.53, 12.314], [4.382, 6.175, 8.204], [0.307, 8.926, 6.206], [2.952, 1.602, 7.681], [7.172, 5.794, 15.283], [9.121, 9.149, 11.368], [5.898, 9.995, 14.33], [4.104, 4.613, 13.585], [5.263, 8.869, 7.849], [9.792, 2.856, 11.135], [9.106, 0.254, 11.128], [6.665, 4.502, 8.997], [3.814, 7.23, 11.399], [1.793, 2.938, 9.395], [0.81, 10.486, 6.31], [4.864, 0.636, 13.858], [8.231, 9.89, 6.443], [1.256, 8.091, 12.892], [6.698, 7.399, 11.914], [3.588, 5.615, 11.294], [1.834, 0.792, 12.829], [0.596, 0.721, 8.696], [7.194, 2.559, 14.041], [7.153, 4.133, 13.586], [3.448, 6.298, 5.835], [4.139, 8.991, 5.545], [7.328, 6.407, 13.015], [3.004, 1.264, 11.804], [7.399, 2.224, 10.368], [2.056, 1.378, 9.014], [2.429, 7.94, 11.81], [9.361, 8.318, 10.004], [3.538, 0.508, 14.795], [6.67, 6.815, 10.393], [5.602, 2.074, 13.998], [9.953, 4.378, 10.578], [3.156, 2.877, 11.806], [1.498, 8.148, 5.415], [10.365, 4.466, 9.003], [8.592, 1.778, 11.38], [6.758, 9.815, 5.785], [2.825, 8.132, 7.626], [6.202, 3.21, 9.889], [8.307, 6.558, 8.296], [2.994, 7.885, 6.018], [4.101, 8.017, 10.031], [2.735, 0.699, 10.301], [4.084, 4.199, 12.005], [8.932, 0.849, 6.835], [10.348, 8.683, 12.354], [9.318, 9.075, 5.517], [3.603, 5.219, 7.096], [0.397, 2.699, 7.088], [4.455, 2.186, 7.483], [5.073, 0.924, 6.646], [5.454, 3.778, 11.219], [0.396, 5.316, 11.509], [5.297, 2.321, 8.882], [10.45, 8.149, 7.625], [1.056, 3.74, 8.196], [5.122, 7.593, 12.318], [9.045, 8.014, 8.454], [8.076, 9.159, 7.876], [2.39, 5.327, 24.82], [6.036, 9.323, 21.085], [9.386, 5.327, 24.817], [9.169, 2.9, 19.597], [5.39, 8.505, 16.209], [2.03, 8.34, 19.566], [0.755, 9.722, 19.121], [5.995, 2.643, 19.685], [9.379, 2.518, 24.876], [2.385, 0.077, 24.826], [0.637, 1.369, 24.454], [0.641, 0.115, 22.87], [7.295, 7.242, 16.602], [9.393, 9.206, 23.357], [9.391, 0.078, 24.828], [0.636, 2.841, 23.068], [4.138, 6.617, 24.452], [5.825, 4.236, 21.158], [3.689, 6.627, 19.555], [5.888, 7.767, 24.879], [0.619, 5.162, 20.786], [5.884, 0.076, 24.813], [0.284, 6.243, 17.803], [7.646, 0.11, 22.87], [2.389, 3.954, 23.349], [9.404, 4.277, 21.183], [3.792, 6.137, 16.095], [2.484, 1.082, 20.577], [4.14, 7.449, 17.598], [9.265, 1.605, 21.184], [9.384, 3.952, 23.35], [7.624, 5.363, 22.87], [4.067, 4.972, 20.543], [4.263, 0.103, 20.588], [1.122, 6.542, 13.484], [5.881, 3.957, 23.353], [2.39, 2.519, 24.877], [10.588, 4.574, 18.914], [2.388, 7.769, 24.878], [0.786, 5.217, 16.144], [2.549, 9.128, 21.272], [4.845, 1.149, 18.944], [7.643, 8.087, 23.067], [2.404, 3.566, 15.938], [5.883, 5.325, 24.831], [1.936, 7.357, 17.662], [4.126, 0.108, 22.865], [4.401, 3.82, 19.005], [5.889, 9.198, 23.349], [5.881, 2.517, 24.877], [0.533, 6.907, 19.91], [4.139, 8.084, 23.06], [2.324, 4.23, 21.148], [4.133, 1.368, 24.446], [2.574, 5.19, 14.803], [4.135, 2.831, 23.052], [3.706, 9.171, 18.728], [7.637, 6.616, 24.454], [0.641, 8.087, 23.057], [0.643, 5.364, 22.865], [7.631, 2.837, 23.058], [0.528, 0.489, 20.675], [0.641, 6.621, 24.448], [2.39, 9.205, 23.351], [4.142, 5.36, 22.868], [7.667, 0.186, 20.872], [5.904, 1.413, 21.237], [7.572, 9.033, 15.701], [7.634, 1.371, 24.448], [9.393, 7.767, 24.88], [8.991, 7.056, 17.578], [9.277, 9.46, 21.158], [1.865, 8.973, 14.085], [6.02, 6.676, 17.993], [9.256, 0.684, 16.648], [7.487, 3.863, 18.9], [10.659, 2.918, 16.664], [2.436, 1.352, 17.69], [7.216, 5.431, 13.948], [7.66, 8.711, 11.953], [7.616, 2.381, 15.547], [6.236, 9.238, 15.404], [10.693, 1.76, 19.108], [1.017, 3.788, 16.263], [1.251, 4.249, 13.488], [7.544, 6.528, 20.453], [0.867, 5.289, 12.782], [1.017, 0.475, 15.479], [7.71, 1.337, 19.172], [5.518, 3.91, 16.504]]}, "run_times": ["melt and quench of 2 cells with the learned potential PET-MAD, 64 runs (162 atoms): 3,363 to 5,382 s each on 4 vCPUs (AMD EPYC).", "r²SCAN relaxation, 128 runs (162 atoms): 277 to 1,927 s each on 16 vCPUs (AMD EPYC, Intel Xeon).", "HSE06 single point, 4 runs (162 atoms): 402 to 919 s each on 16 vCPUs (AMD EPYC, Intel Xeon)."]}